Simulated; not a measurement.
{"formula": "Co2NiPt", "space_group": "I-4m2", "property": "electric field gradients and quadrupole couplings", "method": {"name": "r²SCAN", "program": "our DFT code", "known_error": "These runs use our DFT code's usual PAW data, as the ground state did."}, "notes": ["The gradients are for atoms at rest. Vzz is the tensor's principal value of largest size. A coupling is the size of eQVzz/h, for the isotope's tabulated quadrupole moment Q (Stone, IAEA, INDC(NDS)-0833, 2021). A site's number counts its element's sites in the structure's order.", "Spin–orbit coupling is left out, which can move the gradients at and beside Pt. In our tests it moved some heavy elements' by next to nothing, and Bi's in Bi₂Se₃ by over half.", "We haven't compared a gradient at Pt with measurement, so the known error doesn't cover it.", "The gradients are those of the magnetic state, whose order, uneven filling of the orbitals or slight distortion can give a site a gradient or an asymmetry that the structure's symmetry forbids. Where it makes a site's atoms differ, the largest is given. An NQR line leaves out the hyperfine field of that order, which would split it.", "The remaining notes are on the crystal's structure and ground state.", "r²SCAN puts the magnetic metals Cr, Fe and Co too low in energy beside many of their compounds, so one that has been made can seem unstable, most of all where that element is among its competing phases.", "r²SCAN can give a metal moments that are too large, or that the real one lacks, and can choose the wrong order."], "caution": "Some of these results are doubtful; see the notes after them.", "values": {"sites": {"Co1": {"Vzz_1e21_V_per_m2": 2.21, "asymmetry": 0.0, "isotope": "59Co", "quadrupole_coupling_size_MHz": 22.4, "highest_NQR_line_MHz": 4.8}, "Co2": {"Vzz_1e21_V_per_m2": 3.94, "asymmetry": 0.0, "isotope": "59Co", "quadrupole_coupling_size_MHz": 40.0, "highest_NQR_line_MHz": 8.58}, "Ni": {"Vzz_1e21_V_per_m2": 0.53, "asymmetry": 0.0, "isotope": "61Ni", "quadrupole_coupling_size_MHz": 2.07, "highest_NQR_line_MHz": 1.04}, "Pt": {"Vzz_1e21_V_per_m2": 2.49, "asymmetry": 0.0, "Vzz_axis": "along c"}}}, "structure": {"cell": {"a": 3.701, "c": 7.028}, "sites": [["Co", "2a", 0, 0, 0], ["Co", "2c", 0, 0.5, 0.25], ["Ni", "2b", 0, 0, 0.5], ["Pt", "2d", 0, 0.5, 0.75]], "relaxed_in": "r²SCAN", "starting_structure": "a calculated one from the Alexandria database"}, "ground_state": {"method": "r²SCAN", "program": "our DFT code", "energy_above_hull_meV_per_atom": 31, "magnetic_order": "ferromagnetic"}, "notes_on_the_results": {"notes": ["By Löwdin's projections in our DFT code, Pt's d orbitals hold 9.06 electrons, and dxy + dx²−y² − (dxz + dyz)/2 − dz² is −0.01, with z along the axis of Vzz. These counts move charge from anions to cations, so they compare only between sites with like neighbours, and to about 0.03 electron. A positive imbalance makes Vzz more positive, but uneven p orbitals, which aren't counted, often outweigh it.", "The gradient at Pt is what is left of large parts that cancel.", "The gradient at Ni is less sure than the known error says. In our repeats of gradients over 0.3 × 10²¹ V/m² that passed our other checks, our DFT code's and VASP's sizes differed by over a quarter at 17 of 48 sites of Ni, against 4% of the sites of most other elements.", "At Co1, Co2 and Ni, a coarser mesh of k-points may change the gradient by up to a quarter, or by 0.04 × 10²¹ V/m² where it is small.", "The remaining notes are on the crystal's structure and ground state.", "The crystal lies 31 meV per atom above another structure of this formula, one from our own calculations in space group Cmcm."]}, "run_times": {"this_property": ["Our DFT code, r²SCAN single point with electric field gradients (4 atoms, 21,296 k-points, spin-polarised): 2.9 min on 16 vCPUs (Intel Xeon).", "Our DFT code, r²SCAN single point with electric field gradients on a coarser k-mesh as a check (4 atoms, 8,192 k-points, spin-polarised): 3.6 min on 4 vCPUs (Intel Xeon).", "Our DFT code, r²SCAN single point (4 atoms, 4,500 k-points, spin-polarised): 4.2 min on 4 vCPUs (Intel Xeon).", "Together these used 77 vCPU-minutes."]}}